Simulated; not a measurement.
{"formula": "Gd3Ni", "space_group": "Pnma", "property": "magnetic ground state among collinear orders", "method": {"name": "r²SCAN", "program": "dft", "known_error": "On compounds whose moments are Gd's in our tests, it told rightly whether a magnet has a net moment or is an antiferromagnet in 74 of 88, and gave a net moment to 14 of the 68 antiferromagnets. Its competing phases and elements may have used any of our builds. Put on one zero, their energies agreed within 0.13 meV per atom in nine of ten, but about one magnetic run in fifty ended in another state."}, "notes": ["The moments are spins alone, and a site's is that within a sphere whose radius is about 0.4 of its atom's shortest bond.", "A label such as Gd1 counts that element's sites, in the structure's order.", "The polarisation is averaged over about 0.1 eV.", "A real form can lie above another if it is made at high pressure or temperature. DFT can also misrank two forms, as r²SCAN puts rutile above anatase, and hcp Co above bcc.", "In our tests r²SCAN made most magnetic metals' net moments too large, a few by over half. A weak moment can be several times too large, and even a large one may not be real."], "caution": "Some of these results are doubtful; see the notes after them.", "structure": {"cell": {"a": 6.966, "b": 9.912, "c": 6.322}, "sites": [["Gd", "4c", 0.0455, 0.25, 0.159], ["Gd", "8d", 0.1752, 0.0692, 0.6736], ["Ni", "4c", 0.3836, 0.25, 0.9297]], "relaxed_in": "r²SCAN", "starting_structure": "a measured one from the Crystallography Open Database"}, "values": {"magnetic_order": "ferromagnetic", "kind_of_order_is_decided_in_this_method": true, "net_moment_μB_per_formula_unit": 23.68, "magnetisation_T": 2.53, "site_moments_μB": {"Gd1": 7.24, "Gd2": 7.25, "Ni": -0.11}, "spin_polarisation_at_fermi_level_percent": 16, "list_of_orders": [{"order": "parallel spins", "energy_meV_per_magnetic_atom": 0}, {"order": "spins opposed in all of the Gd2–Gd2 pairs at 3.56 Å, all at 3.58 Å and half of the Gd1–Gd2 pairs at 3.72 Å", "energy_meV_per_magnetic_atom": 15.9}, {"order": "spins opposed in none of the Gd2–Gd2 pairs at 3.56 Å, all at 3.58 Å and half of the Gd1–Gd2 pairs at 3.72 Å", "energy_meV_per_magnetic_atom": 18.5}]}, "ground_state": {"method": "r²SCAN", "program": "dft", "energy_above_hull_meV_per_atom": 6}, "notes_on_the_results": {"notes": ["By their coarse meshes of k-points, the list's energies can be several meV off.", "The crystal lies 6 meV per atom above another structure of this formula, one from our own calculations in space group Cmcm.", "This is the lowest state found from 12 collinear starts. The list's distances and energies, per Gd, are from rougher runs with fewer k-points, on the structure relaxed from parallel spins. With the two compared states relaxed and with the full k-points, the best other state lies 5.7 meV per Gd higher. The list leaves out further states, from +18.5 up.", "The best other state, which lay at +15.9 meV per Gd in the rougher runs, has relaxed into a structure that differs from the ground state's by a strain of up to 1.7% and shifts of up to 0.09 Å. A start with parallel spins that is relaxed from there reaches no clearly lower form."]}}